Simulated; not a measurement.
{"title": "On bare Cr₂O₃(01-12), one Cr atom takes 1 hfac", "sort": "removal by an acid", "process": "A model of a step in thermal atomic layer etching. Materials and reagents are varied systematically, so this pair needn't be a known or workable etch.", "surface": "bare Cr₂O₃(01-12). The reacting atom is one of the top Cr atoms, chosen for its low coordination. It starts with 5 O as neighbours.", "notation": "Each energy is that of its equation's right side less the left, so it's negative where energy is released. What isn't in square brackets is a gas. hfac is hexafluoroacetylacetonate.", "series": [{"series": "On oxides, a metal atom takes 1 hfac", "what_changes": "the surface", "here": "bare Cr₂O₃(01-12)"}, {"series": "On bare Cr₂O₃(01-12), one Cr atom takes 1 of an anionic ligand", "what_changes": "the ligand", "here": "hfac"}, {"series": "On bare Cr₂O₃(01-12), one Cr atom takes one hfac after another", "what_changes": "their number", "here": 1}], "method": {"slab": "The slab was cut from the crystal, at r²SCAN+rVV10's lattice, as a stoichiometric and nonpolar one whose ending the learned potential PET-MAD chose. Both its sides were relaxed in r²SCAN+rVV10 before its lowest atoms were held. Its ions start in high spin, in an antiferromagnetic order. The searches for lower electronic states keep that order, and no Hubbard U is used. For this record DFT relaxed all but the 40 held atoms of the slab's 150 (Cr₆₀O₉₀), in a periodic cell of 11.22 by 11.79 Å at 86° (1.32 nm²) that is 30 Å high.", "dft": "Plane-wave PAW DFT in our DFT code, with a cutoff of 570 eV (around which the plane waves fade out), the Γ point alone, Gaussian smearing of 0.02 eV and a dipole correction. Each gas is one molecule in a box, at the same cutoff. Structures were converged on r²SCAN+rVV10's own forces, to 0.03 eV/Å unless a doubt says otherwise, by our optimiser, in which a learned potential only chooses the next point. Each energy is then a single point with a search for lower electronic states, magnetic ones included. The values in HSE06-D3(BJ), rev-vdW-DF2, RPBE and ωB97M-V are such single points on r²SCAN+rVV10's structures, and not those methods' own minima or saddles. RPBE has no dispersion term, so can put a state that dispersion binds, as it does a large adsorbed molecule, far too high.", "search": "Each changed surface was searched with the potential PET-MAD-S 1.6, learned from r²SCAN without spin, with D3(BJ) added, in 432 relaxations from random starts, short hot dynamics, ligands placed anew, hops of anions and hops of protons. That potential was shown Ga in place of Cr. The lowest forms were then annealed and ranked again by a second learned potential, for further starts. Only forms in which every ligand is whole and bonded to the reacting atom, and no other metal atom has moved by over 1.6 Å, were counted. Those counts include a deeper search, from new starts and with more moves of anions, for the surface with 1 hfac on its Cr atom and 1 H on its O atoms. Molecules' shapes and spins were searched with the learned potential OrbMol-v2. DFT relaxed the lowest one or few of each, and its own lowest is given. A lower form may exist."}, "known_errors": ["This sort missed our check against whether acetylacetone etches oxide powders continuously, a little or not at all, which tests only an order. Over 9 cases, the energy of an atom's whole removal from one flat face in r²SCAN+rVV10 put 7 of 20 like pairs (35%) in the measured order, where the mark was 75% and chance gives 50%. So these energies alone don't tell which oxides an acid etches. No other acid was tested. Split afterwards, 4 of 6 pairs of one valence were right, but only 3 of the other 14. The likely reason is that these energies lack the entropy of the gas that is used up, and so favour a metal that takes more ligands.", "A search with twice the effort and another seed led DFT to a form of one of the changed surfaces over 0.1 eV lower in 11 of 46 repeated cases (by up to 1.33 eV). Those repeats were made without any deeper search. On halides, slabs with 1.5 to 2.1 times the atoms changed 12 cases' energies by 0.076 eV on average (2.1% of their mean size), and by at most 0.22. VASP, on the same structures and where it found the same total moments, changed 26 cases' energies by 0.035 eV on average (1.3% of their mean size), and by at most 0.18. A finer k-mesh changed 24 cases' energies by 0.007 eV on average (0.2% of their mean size), and by at most 0.08.", "With two or more ligands on the atom, one search alone can miss a far lower form. ", "Molecules and crystals passed our check of the changes between like cases, against measured or tabulated enthalpies, which include the vibrations that these energies lack. r²SCAN+rVV10's mean errors, with their shares of the enthalpies' mean size, were 0.17 eV (5%) for 19 sublimations of halides, 0.10 eV (9%) for 13 gaseous dimers and adducts, 0.31 eV (33%) for 9 gas reactions that each exchange two to four F for Cl (half of it from InF₃ alone) and 0.33 eV (35%) for 4 reactions that form gaseous acetylacetonates. In the first two groups its values mostly lie above the enthalpies. On r²SCAN+rVV10's structures the four shares were 4, 8, 50 and 52% in HSE06-D3(BJ); 11, 10, 39 and 46% in rev-vdW-DF2; 43, 42, 41 and 53% in RPBE; 4, 5, 35 and 24% in ωB97M-V.", "Energies are electronic ones, extrapolated to no smearing, with no zero-point, thermal or entropy terms and no spin–orbit coupling. They hold for this slab and coverage, and the slab's size wasn't varied for this case.", "These are differences between minima. No barrier was calculated, nor any decomposition of the ligands, and each gas is the one written molecule, though some would condense or form larger ones."], "values": [{"quantity": "energy to take up the last ligand from its acid", "definition": "[the starting surface] + Hhfac → [the surface with 1 hfac on its Cr atom and 1 H on its O atoms]", "eV": {"r²SCAN+rVV10": -3.17, "HSE06-D3(BJ)": -2.91, "rev-vdW-DF2": -2.45, "RPBE": -0.89, "ωB97M-V": -3.32}, "agreement": "The 4 methods with dispersion agree on the sign, and span 0.87 eV, or 27% of r²SCAN+rVV10's value. RPBE, without dispersion, has the same sign as r²SCAN+rVV10."}], "states": {"about": "All of these are r²SCAN+rVV10's, unless a key names another method. An atom's number is its place in the cell, and a bonded neighbour is any atom within about 1.3 times the sum of the covalent radii. Atoms' moments are Hirshfeld's. A slab's gap and edges are those of the whole thin slab at its k-points, surface states and underside included, so they aren't the material's own. The dipole is the whole cell's, and is positive where its positive end is on top. Numbers differ from state to state. Positions are those of the reacting atom, its ligands and their bonded neighbours, or of the atoms around a vacancy, with the vacuum along +z.", "each": [{"state": "the starting surface", "formula": "Cr₆₀O₉₀", "bonded_neighbours_Å": {"Cr60": "O133 1.88, O130 1.92, O131 1.94, O117 1.98, O127 2.04"}, "bonds_that_tie_it_to_the_surface_Å": {"Cr60": [1.88, 1.92, 1.94, 1.98, 2.04]}, "bader_charges_e": {"Cr60": 1.8}, "moments_muB": {"cell": 0.0, "Cr60": 2.66, "sizes on the other Cr": "2.56 to 2.66"}, "gap_eV": {"r²SCAN+rVV10": 1.7, "HSE06-D3(BJ)": 3.54}, "band_edges_from_the_vacuum_eV": {"r²SCAN+rVV10": {"highest_filled": -5.16, "lowest_empty": -3.45}, "HSE06-D3(BJ)": {"highest_filled": -6.39, "lowest_empty": -2.85}}, "dipole_e_Å": 0.0, "positions_Å": "Cr60 1.31 7.80 14.93; O117 2.99 8.68 14.37; O127 2.21 6.06 14.37; O130 0.54 7.76 13.18; O131 -0.12 6.57 15.38; O133 0.35 9.36 15.38"}, {"state": "the surface with 1 hfac on its Cr atom and 1 H on its O atoms", "formula": "Cr₆₀C₅H₂O₉₂F₆", "other_starts_relaxed_by_dft_lie_higher_by_eV": [0.17, 0.22], "bonded_neighbours_Å": {"Cr60": "O133 1.91, O131 1.95, O130 2.00, O117 2.00, O151 2.02, O127 2.05", "H165": "O136 0.97"}, "bonds_that_tie_it_to_the_surface_Å": {"Cr60": [1.91, 1.95, 2.0, 2.0, 2.05]}, "ligands'_bonds_to_metal_atoms_Å": ["hfac: O151–Cr60 2.02, F160–Cr59 2.17, O163–Cr53 1.98"], "rise_from_its_starting_place_Å": 0.09, "bader_charges_e": {"Cr60": 1.85, "O151": -1.24, "O163": -1.23, "sum over the ligands": -0.8}, "moments_muB": {"cell": 0.0, "Cr60": 2.64, "sizes on the other Cr": "2.55 to 2.66"}, "gap_eV": {"r²SCAN+rVV10": 1.39, "HSE06-D3(BJ)": 2.97}, "band_edges_from_the_vacuum_eV": {"r²SCAN+rVV10": {"highest_filled": -5.22, "lowest_empty": -3.83}, "HSE06-D3(BJ)": {"highest_filled": -6.42, "lowest_empty": -3.45}}, "dipole_e_Å": -0.07, "positions_Å": "Cr53 4.90 9.00 15.02; Cr59 3.88 12.50 14.95; Cr60 1.34 7.78 15.02; O117 2.99 8.68 14.34; O127 2.23 6.05 14.36; O130 0.55 7.76 13.19; O131 -0.13 6.55 15.38; O133 0.35 9.37 15.38; O136 4.68 6.99 15.47; O151 2.18 7.63 16.86; C152 1.80 8.38 17.81; C153 0.56 7.89 18.59; F154 0.45 8.49 19.79; F155 -0.57 8.12 17.91; F156 0.65 6.57 18.80; C157 2.36 9.59 18.18; C158 3.50 10.12 17.56; C159 3.88 11.56 17.97; F160 4.60 12.20 16.98; F161 4.69 11.54 19.03; F162 2.84 12.33 18.26; O163 4.32 9.53 16.83; H164 1.88 10.17 18.95; H165 3.99 6.90 16.16"}, {"state": "Hhfac", "formula": "C₅H₂O₂F₆", "bonded_neighbours_Å": {"H1": "O14 1.01"}, "bader_charges_e": {"H1": 0.65, "O14": -1.16}}]}, "run_times": ["r²SCAN+rVV10 relaxation in our DFT code, with the learned potential PET-MAD choosing the steps, 4 runs (150 to 165 atoms): 341 to 628 s each on 16 vCPUs (AMD EPYC, Intel Xeon).", "r²SCAN+rVV10 single point in our DFT code, with a search for lower electronic states, 4 runs (150 to 165 atoms): 132 to 264 s each on 16 vCPUs (AMD EPYC, Intel Xeon).", "search for low forms with the learned potential PET-MAD and D3(BJ), 4 runs (152 to 165 atoms): 1,580 to 3,618 s each on 16 vCPUs (AMD EPYC, Intel Xeon).", "search for low forms with the learned potential PET-MAD and D3(BJ) (150 atoms): 2,952 s on 32 vCPUs (AMD EPYC).", "rev-vdW-DF2 single point in our DFT code, with a search for lower electronic states, 2 runs (150 to 165 atoms): 69 to 163 s each on 16 vCPUs (AMD EPYC).", "RPBE single point in our DFT code, with a search for lower electronic states, 2 runs (150 to 165 atoms): 64 to 190 s each on 16 vCPUs (AMD EPYC, Intel Xeon).", "HSE06-D3(BJ) single point in our DFT code, with a search for lower electronic states (150 atoms): 34 s on one H200.", "ωB97M-V single point in our DFT code, with a search for lower electronic states (150 atoms): 69 s on one H200.", "anneals by molecular dynamics, and relaxations with a learned potential, and not DFT (165 atoms): 141 s on one shared H100.", "HSE06-D3(BJ) single point in our DFT code, with a search for lower electronic states (165 atoms): 619 s on 32 vCPUs (AMD EPYC).", "ωB97M-V single point in our DFT code, with a search for lower electronic states (165 atoms): 3,153 s on 32 vCPUs (Intel Xeon).", "search for a molecule's low forms with the learned potential OrbMol-v2 (15 atoms): 82 s on 8 vCPUs (AMD EPYC).", "r²SCAN+rVV10 relaxation of a molecule in our DFT code, with the learned potential OrbMol-v2 choosing the steps (15 atoms): 27 s on 16 vCPUs (AMD EPYC).", "r²SCAN+rVV10 single point of a molecule in our DFT code, with a search for lower electronic states (15 atoms): 29 s on 16 vCPUs (AMD EPYC).", "rev-vdW-DF2 single point of a molecule in our DFT code, with a search for lower electronic states (15 atoms): 20 s on 16 vCPUs (AMD EPYC).", "RPBE single point of a molecule in our DFT code, with a search for lower electronic states (15 atoms): 13 s on 16 vCPUs (AMD EPYC).", "HSE06-D3(BJ) single point of a molecule in our DFT code, with a search for lower electronic states (15 atoms): 19 s on one H200.", "ωB97M-V single point of a molecule in our DFT code, with a search for lower electronic states (15 atoms): 22 s on one H200."]}